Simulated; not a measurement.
{"layers_of": "tmeda", "formula": "C6H16N2", "series": "Only the coverage changes.", "abbreviations": {"tmeda": "tetramethylethylenediamine, C6H16N2"}, "face": "NiSi₂(111)", "about": "Part of a network of reactions for the thermal atomic layer deposition of NiSi2 on itself. The slab was cut from the crystal at rev-vdW-DF2's lattice (a = 5.437 Å), and is 10.9 Å thick, with its lowest 50% of atoms held and Si outermost. In rev-vdW-DF2 it had the lowest surface energy of 18 endings of 9 low-index faces that aren't polar, each in its smallest cell, at chemical potentials midway between those of the film's equilibria with its two neighbouring solids. In rev-vdW-DF2's tests of this slab with Cl, CO and an adatom, a finer k-mesh than the energies' moved an energy of adsorption by up to 0.02 eV (2.5%), a wider cell (where the site was the same) by 0.009 eV (1.1%), and more held layers by 0.01 eV (1.2%), where the percentages are of those energies' mean size.", "method": "Plane-wave PAW DFT in our DFT code. rev-vdW-DF2 made the structures and vibrations, from starts that learned potentials proposed, and r²SCAN+rVV10, optB88-vdW and RPBE are single points on those structures. optB88-vdW is close kin to rev-vdW-DF2, so their agreement shows little. RPBE has no dispersion, so it binds large fragments too weakly, to the slab and to each other. A star marks what is adsorbed. Energies are electronic, with no zero-point energy unless they say so. PET-MAD ran with D3 dispersion. The slab is Ni48Si96, with its lowest 72 atoms held, in a cell of 1.54 nm² by 30 Å, with a dipole correction. Its k-mesh is 2×2 shifted for structures and 2×2 shifted for energies, which are extrapolated from a Gaussian smearing of 0.2 eV. Each energy had a search for lower electronic states. rev-vdW-DF2's also tested for a magnet, and the other methods have spin only where it found one. Each layer is the lowest that was found with every copy whole and touching the slab, and with no atom of the slab over about 1.8 Å from its site. It has to repeat with the cell, so an order that doesn't fit is missed. Copies may not come within bonding distance, of about 1.25 single bonds, except by metal, Si or B atoms, or as bare P. Nothing here tests a layer against breaking up, or against a compound of the film. The cell holds only a few copies, and some counts can't pack evenly in it. So where the binding jumps, and by how much, depends on the cell as well as on the ligand. ", "known_errors": ["Against 9 binding energies of H, O and small molecules on Ru, Rh and Ir, derived from measurements, the mean absolute error was 0.33 eV (29% of the mean size) in rev-vdW-DF2, 0.49 (43%) in r²SCAN+rVV10, 0.33 (29%) in optB88-vdW and 0.29 (25%) in RPBE. In rev-vdW-DF2, all of them were too strong. RPBE's error is mostly that of NH₃ and two alkanes, which it binds too weakly or not at all. In rev-vdW-DF2, 7 differences between them of over 0.2 eV (0.61 on average) were 25% off, and 100% had the right sign. So rev-vdW-DF2 missed our pass mark (0.2 eV and 25%, with differences under 50% off and 85% right in sign). Trends between faces are barely tested. No measured case had a halogen, a precursor or a large ligand, or was on Mo or a compound.", "Against the 7 densest layers seen in vacuum on Ru and Rh, the mean absolute error was 0.10 of a layer (17% of the mean size) in rev-vdW-DF2, 0.14 (23%) in r²SCAN+rVV10, 0.10 (17%) in optB88-vdW and 0.08 (14%) in RPBE. Ours end where one more molecule binds by under 30 kT, partly at assumed temperatures, and Cl's and Br's were 56% and 31% too dense in rev-vdW-DF2, though slow sticking may limit the measured ones. Against 2 measured falls of binding with coverage on Ru, the mean absolute error was 0.18 eV (41% of the mean size) in rev-vdW-DF2, 0.15 (34%) in r²SCAN+rVV10, 0.18 (40%) in optB88-vdW and 0.07 (16%) in RPBE. So rev-vdW-DF2 met our pass mark (20% in the layers, and 0.2 eV and 50% in the falls). No measured case was of a large ligand, or on Mo or a compound.", "For 42 random fragments and faces, a search twice as long from another seed differed by 0.010 eV a copy on average over 216 counts (4% of their mean change with coverage), and 0.24 at worst, where no atom of the slab had moved by over 0.8 Å. Where one had, it was 0.037 eV a copy on average over 69 counts (11% of their mean change with coverage), and 0.23 at worst.", "In 54 random cases with no spin in the narrower cells, VASP's r²SCAN+rVV10 gave the changes in a copy's mean energy with coverage within 0.011 eV of this program's on average (2.4% of their mean size), and 0.05 eV at worst."], "search": "At each count the learned potential PET-MAD began 64 to 96 relaxations, of ordered and random arrangements and of changes to the lowest. Another learned potential also ranked the lowest, with short anneals. DFT relaxed up to 4 of each count, and a lower one may exist.", "reaction": "tmeda(g) → tmeda*", "how_to_read": "A further copy's energy is the mean for those added since the row before. Structures have z from the clean slab's highest atom, and leave out H. Distances between copies leave out H.", "clean_face_in_rev-vdW-DF2": {"sides_Å": [[13.32, 0.0], [-6.66, 11.53]], "repeats_of_its_smallest_cell": 12, "work_function_eV": 4.74, "highest_atoms_Å": "Si -1.11 9.62 -1.45; Si -1.11 5.77 -1.45; Si 2.22 7.70 -1.45; Si 5.55 9.62 -1.45; Si 2.22 3.85 -1.45; Si 5.55 5.77 -1.45; Si 8.88 7.69 -1.45; Si 2.22 0.01 -1.45; Si 5.55 1.93 -1.45; Si 8.88 3.85 -1.45; Si 8.88 0.01 -1.45; Si 12.21 1.93 -1.45; Ni -2.22 7.69 -0.73; Ni 11.10 3.85 -0.73; Ni 1.11 5.77 -0.73; Ni 4.44 7.69 -0.73; Ni 1.11 1.93 -0.73; Ni 4.44 3.85 -0.73; Ni 7.77 5.77 -0.73; Ni 7.77 9.62 -0.73; Ni 4.44 0.01 -0.73; Ni 7.77 1.93 -0.73; Ni 1.11 9.62 -0.73; Ni 11.10 0.01 -0.73; Si -3.33 9.62 0.00; Si -3.33 5.77 0.00; Si 0.00 7.70 0.00; Si 3.33 9.62 0.00; Si 0.00 3.85 0.00; Si 3.33 5.77 0.00; Si 6.66 7.69 0.00; Si 0.00 0.00 0.00; Si 3.33 1.93 0.00; Si 6.66 3.85 0.00; Si 6.66 0.01 0.00; Si 9.99 1.93 0.00"}, "layers": [{"copies": 1, "per_nm²": 0.7, "each_further_copy_eV": {"rev-vdW-DF2": -1.57, "r²SCAN+rVV10": -1.79, "optB88-vdW": -1.64, "RPBE": 0.1, "range": "1.89 eV, 148% of their mean size (0.22 eV without RPBE)", "signs": "differ, but only by RPBE's"}, "in_rev-vdW-DF2": {"copies_by_their_bonds": {"N to 1 Si (×2)": 1}, "bonds_to_the_slab_Å": {"N–Si": "2.13 to 2.25"}, "mean_bader_charge_e": 0.03, "work_function_eV": 3.23, "largest_move_of_a_slab_atom_Å": 0.06, "structure_Å": "C -0.30 5.28 2.60; N 0.07 3.91 2.17; C -0.91 2.95 2.74; C 1.49 3.66 2.59; C 1.85 2.19 2.73; N 3.23 1.86 2.31; C 4.26 2.75 2.89; C 3.51 0.46 2.71"}}, {"copies": 2, "per_nm²": 1.3, "each_further_copy_eV": {"rev-vdW-DF2": -1.28, "r²SCAN+rVV10": -1.4, "optB88-vdW": -1.39, "RPBE": 0.53, "range": "1.93 eV, 168% of their mean size (0.12 eV without RPBE)", "signs": "differ, but only by RPBE's"}, "mean_of_all_copies_eV": {"rev-vdW-DF2": -1.42, "r²SCAN+rVV10": -1.59, "optB88-vdW": -1.52, "RPBE": 0.32}, "in_rev-vdW-DF2": {"copies_by_their_bonds": {"N to 1 Si (×2)": 2}, "bonds_to_the_slab_Å": {"N–Si": "2.17 to 2.34"}, "to_the_nearest_other_copy_Å": "4.35", "mean_bader_charge_e": -0.01, "work_function_eV": 2.41, "largest_move_of_a_slab_atom_Å": 0.05, "structure_Å": "C 8.05 7.27 2.61; N 6.68 7.62 2.19; C 6.33 8.95 2.74; C 5.75 6.52 2.61; C 4.30 6.94 2.75; N 3.33 5.90 2.36; C 3.60 4.58 2.93; C 1.98 6.35 2.74; C 11.38 1.50 2.61; N 10.01 1.85 2.19; C 9.66 3.18 2.74; C 9.08 0.75 2.61; C 7.62 1.18 2.75; N 6.66 0.13 2.36; C 6.93 -1.19 2.93; C 5.31 0.58 2.74"}}, {"copies": 3, "per_nm²": 2.0, "each_further_copy_eV": {"rev-vdW-DF2": -0.68, "r²SCAN+rVV10": -0.75, "optB88-vdW": -0.96, "RPBE": 0.1, "range": "1.06 eV, 170% of their mean size (0.28 eV without RPBE)", "signs": "differ, but only by RPBE's"}, "mean_of_all_copies_eV": {"rev-vdW-DF2": -1.17, "r²SCAN+rVV10": -1.31, "optB88-vdW": -1.33, "RPBE": 0.24}, "in_rev-vdW-DF2": {"copies_by_their_bonds": {"N to 1 Si": 3}, "bonds_to_the_slab_Å": {"N–Si": "2.13 to 2.15"}, "to_the_nearest_other_copy_Å": "3.51 to 3.55", "mean_bader_charge_e": -0.05, "work_function_eV": 2.93, "largest_move_of_a_slab_atom_Å": 0.04, "structure_Å": "C -7.65 10.54 2.62; N -6.66 11.54 2.16; C -7.06 12.89 2.61; C -5.28 11.20 2.60; C -5.02 11.29 4.12; N -3.73 10.76 4.53; C -3.59 9.32 4.33; C -2.60 11.51 4.00; C 5.73 2.79 2.63; N 6.63 3.87 2.17; C 6.12 5.18 2.63; C 8.04 3.63 2.62; C 8.28 3.74 4.14; N 9.56 3.21 4.58; C 9.68 1.77 4.42; C 10.71 3.93 4.02; C -0.25 9.00 2.67; N 0.06 7.65 2.17; C -0.98 6.69 2.62; C 1.44 7.22 2.56; C 1.67 6.88 4.03; N 1.25 5.53 4.41; C 2.11 4.51 3.82; C 1.20 5.39 5.85"}}, {"copies": 4, "per_nm²": 2.6, "each_further_copy_eV": {"rev-vdW-DF2": -1.45, "r²SCAN+rVV10": -1.54, "optB88-vdW": -1.62, "RPBE": -0.02, "range": "1.60 eV, 138% of their mean size (0.17 eV without RPBE)", "signs": "too near zero to tell"}, "mean_of_all_copies_eV": {"rev-vdW-DF2": -1.24, "r²SCAN+rVV10": -1.37, "optB88-vdW": -1.4, "RPBE": 0.18}, "in_rev-vdW-DF2": {"copies_by_their_bonds": {"N to 1 Si": 4}, "bonds_to_the_slab_Å": {"N–Si": "2.15 to 2.16"}, "to_the_nearest_other_copy_Å": "3.58", "mean_bader_charge_e": -0.06, "work_function_eV": 2.15, "largest_move_of_a_slab_atom_Å": 0.04, "structure_Å": "C 8.07 7.85 2.64; N 6.67 7.68 2.18; C 5.86 8.82 2.66; C 6.10 6.37 2.58; C 5.62 6.21 4.01; N 6.63 6.33 5.06; C 7.63 5.28 4.98; C 6.01 6.36 6.37; C 11.37 1.92 2.65; N 9.97 1.92 2.17; C 9.29 3.15 2.63; C 9.23 0.69 2.58; C 8.70 0.64 4.01; N 9.70 0.69 5.08; C 10.56 -0.49 5.08; C 9.06 0.86 6.37; C -0.94 6.59 2.62; N -0.06 7.70 2.18; C -0.62 8.99 2.63; C 1.35 7.51 2.61; C 1.67 7.80 4.07; N 1.03 6.94 5.07; C 1.44 5.55 4.95; C 1.29 7.45 6.41; C 4.80 1.80 2.62; N 3.39 1.89 2.17; C 2.80 3.16 2.66; C 2.59 0.70 2.58; C 2.72 0.22 4.02; N 2.26 1.15 5.05; C 0.83 1.40 4.96; C 2.61 0.65 6.37"}}], "denser_layers": "With 5 copies PET-MAD's relaxations left no such layer: a copy rose out of contact with the slab (32 starts). DFT didn't try that count. So the last row is where the search ended, and a real layer may saturate before or after it.", "unevenness": "In rev-vdW-DF2 these counts lie above patches of a thinner and a denser layer: 3 (0.39 eV a cell). Either the copies gather into islands, or the cell or the search missed a lower arrangement.", "whether_the_methods_agree_on_further_copies": {"margin_eV": 0.05, "on_each_member's_sign": {"agree": 0, "disagree": 3, "too_close_to_tell": 1}, "on_each_pair's_order": {"agree": 3, "disagree": 2, "too_close_to_tell": 1}}, "run_times": ["a search for a fragment's layers with the learned potential PET-MAD (288 atoms): 3,884 s on 16 vCPUs (AMD EPYC).", "anneals by molecular dynamics, and relaxations with a learned potential, and not DFT, 4 runs (168 to 240 atoms): 110 to 152 s each on one shared H100.", "relaxations with a learned potential, and not DFT, 4 runs (168 to 240 atoms): 2 s each on one shared H100.", "rev-vdW-DF2 relaxation of a slab in our DFT code, 14 runs (144 to 240 atoms): 56 to 776 s each on 16 vCPUs (AMD EPYC).", "rev-vdW-DF2 single point on a slab in our DFT code, with a search for lower electronic states, 6 runs (144 to 240 atoms): 43 to 913 s each on 16 vCPUs (AMD EPYC).", "r²SCAN+rVV10 single point on a slab in our DFT code, with a search for lower electronic states, 5 runs (144 to 240 atoms): 229 to 386 s each on 16 vCPUs (AMD EPYC).", "optB88-vdW single point on a slab in our DFT code, with a search for lower electronic states, 5 runs (144 to 240 atoms): 49 to 115 s each on 16 vCPUs (AMD EPYC).", "RPBE single point on a slab in our DFT code, with a search for lower electronic states, 5 runs (144 to 240 atoms): 35 to 91 s each on 16 vCPUs (AMD EPYC)."]}